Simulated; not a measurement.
{"formula": "CuAlW2O8", "space_group": "P2/c", "property": "spin–orbit splittings at the band edges", "method": {"name": "r²SCAN with spin–orbit coupling", "program": "dft", "known_error": "In our tests on 11 semiconductors with no atom heavier than tellurium, r²SCAN's split-off energies were typically 5% under the measured ones (in Carrier and Wei, arXiv:cond-mat/0403409), while its gaps are usually too narrow, and its spin splittings have had only one test against measurement (Sakano et al., arXiv:1205.3005)."}, "notes": ["The bands, and so the gap, were made self-consistent with spin–orbit coupling, with no atom moved.", "The crystal has an inversion, which with time reversal keeps every level twofold, so no band's spins are split.", "Coordinates of k are in the reciprocal axes of the conventional cell.", "The remaining notes are on the crystal's structure and ground state.", "r²SCAN binds monovalent Cu in oxides too weakly against divalent Cu and the metal, by about 0.1 eV for each Cu atom in our test against measurement. So it makes Cu₂O unstable against CuO and Cu, though the real one is stable.", "r²SCAN puts Cu's and Ag's filled d levels too high, so such a compound's gap is typically 0.8 to 1.5 eV too narrow, and can close."], "values": {"r²SCAN_gap_without_the_coupling_eV": 0.89, "r²SCAN_gap_with_the_coupling_eV": 0.88, "valence_top_at": "near k = (0.29, 0, −0.5)", "conduction_bottom_at": "zone-boundary point k = (0, 0.5, 0)", "valence_spin_splitting_meV": 0, "valence_spin_splitting_coefficient_α_eV_Å": 0, "conduction_spin_splitting_meV": 0, "conduction_spin_splitting_coefficient_α_eV_Å": 0}, "structure": {"cell": {"a": 4.919, "b": 5.613, "c": 10.245, "beta": 118.39}, "sites": [["Cu", "2e", 0, 0.1536, 0.25], ["Al", "2f", 0.5, 0.8307, 0.25], ["W", "4g", 0.2629, 0.3211, 0.006], ["O", "4g", 0.1929, 0.3865, 0.6111], ["O", "4g", 0.2469, 0.0948, 0.1272], ["O", "4g", 0.2894, 0.1475, 0.8626], ["O", "4g", 0.3213, 0.3861, 0.3845]], "relaxed_in": "r²SCAN", "starting_structure": "a calculated one from the Materials Project"}, "ground_state": {"method": "r²SCAN", "program": "dft", "energy_above_hull_meV_per_atom": 37, "magnetic_order": "none"}, "notes_on_the_results": {"notes": ["Without the coupling, neither edge is a threefold level that lies clear of the other bands, so no split-off energy is given."]}, "run_times": {"this_property": ["r²SCAN+SOC single point with band energies (24 atoms, 75 k-points, with a search for the band edges over many further k-points): 23 s on 16 vCPUs (AMD EPYC)."]}}